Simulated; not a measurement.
{"formula": "Mg2SiO4", "space_group": "Pnma", "property": "the gap in a hybrid whose exact exchange follows the crystal's screening at every distance", "method": {"name": "a range-separated dielectric-dependent hybrid, starting from the crystal as relaxed in r²SCAN", "program": "dft", "run_in": "DD-RSH-CAM", "in_general": "DD-RSH-CAM (Chen et al., 2018, Phys. Rev. Materials 2, 073803) has full exact exchange at short range, and at long range a share 1/ε∞, by r²SCAN. Elements beyond Ni bring spin–orbit coupling, except beside some lanthanides. Zero-point motion is omitted. On 37 semiconductors without O or Cu, at measured cells, its mean error was 0.16 eV, and plain HSE06's 0.22. Many oxides' gaps are 0.5 to 1 eV too wide. The DFT code gives the permittivity, the screening and the levels. Our own scripts fit the range, and find the band edges, taking levels between the k-mesh's points from a like hybrid of shorter range."}, "notes": ["The DFT code calculated the crystal as relaxed in r²SCAN, with no atom moved, and made its orbitals self-consistent in the dielectric-dependent hybrid DD-RSH-CAM. Here its share of exact exchange falls from 100% at short range to 36.7% at long range, and the rest is PBE's. The share is half way down when two electrons are 0.33 Å apart."], "structure": {"cell": {"a": 10.183, "b": 5.974, "c": 4.752}, "sites": [["Mg", "4a", 0, 0, 0], ["Mg", "4c", 0.2233, 0.25, 0.4911], ["Si", "4c", 0.4062, 0.25, 0.9259], ["O", "4c", 0.0535, 0.25, 0.722], ["O", "4c", 0.4084, 0.25, 0.266], ["O", "8d", 0.163, 0.5326, 0.2765]], "relaxed_in": "r²SCAN", "starting_structure": "a measured one from the Crystallography Open Database"}, "values": {"band_gap_by_DD-RSH-CAM_in_eV": 9.11, "excess_of_the_least_direct_gap_over_the_band_gap_by_DD-RSH-CAM_in_eV": 0, "electronic_permittivity_by_r²SCAN": 2.72, "inverse_range_of_the_screening_in_Å⁻¹": 1.44}, "notes_on_the_results": {"notes": ["The share at long range is the inverse of the electronic permittivity, which by perturbation theory in r²SCAN is 2.72, the mean of the principal values 2.67, 2.72 and 2.78.", "The inverse range, μ = 1.44 Å⁻¹, is fitted to the screening, as calculated at 1206 wavevectors in the random-phase approximation on r²SCAN's bands.", "Band gap in DD-RSH-CAM, without spin–orbit coupling: 9.11 eV, direct, at Γ."]}, "run_times": {"this_calculation": ["r²SCAN DFPT permittivity and Born charges with their ground state (28 atoms, 36 k-points): 81 s on 16 vCPUs (AMD EPYC).", "RPA@r²SCAN dielectric matrix at one q-point with its ground state (28 atoms, 2 k-points, 1,206 empty bands, 150 eV screening cutoff): 21 s on 16 vCPUs (AMD EPYC).", "DD-RSH-CAM single point (28 atoms, 16 k-points): 41 s on 16 vCPUs (AMD EPYC).", "DD-RSH-CAM's screened stand-in single point with band energies (28 atoms, 16 k-points, bands at 4 k-points): 72 s on 16 vCPUs (AMD EPYC).", "Together these used 57 vCPU-minutes."]}}